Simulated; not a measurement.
{"title": "On HfF₄(100), one Hf atom takes 3 hfac in exchange for the surface's halide", "sort": "ligand exchange", "process": "A model of a step in thermal atomic layer etching. Materials and reagents are varied systematically, so this pair needn't be a known or workable etch.", "surface": "HfF₄(100). The reacting atom is one of the top Hf atoms, chosen for its low coordination. It starts with 6 F as neighbours, of which 1 F is terminal.", "notation": "Each energy is that of its equation's right side less the left, so it's negative where energy is released. What isn't in square brackets is a gas. hfac is hexafluoroacetylacetonate.", "series": [{"series": "On fluorides and fluorinated surfaces, a metal atom takes 3 hfac in exchange for the surface's halide", "what_changes": "the surface", "here": "HfF₄(100)"}, {"series": "On surfaces of HfF₄, a metal atom takes 3 hfac in exchange for the surface's halide", "what_changes": "the face or the site", "here": "HfF₄(100)"}, {"series": "On HfF₄(100), one Hf atom takes 3 of an anionic ligand in exchange for the surface's halide", "what_changes": "the ligand", "here": "hfac"}, {"series": "On HfF₄(100), one Hf atom takes one hfac after another", "what_changes": "their number", "here": 3}], "method": {"slab": "The slab was cut from the crystal, at r²SCAN+rVV10's lattice, as a stoichiometric and nonpolar one whose ending the learned potential PET-MAD chose. Both its sides were relaxed in r²SCAN+rVV10 before its lowest atoms were held. For this record DFT relaxed all but the 54 held atoms of the slab's 160 (Hf₃₂F₁₂₈), in a periodic cell of 12.51 by 12.51 Å at 104° (1.52 nm²) that is 32.5 Å high.", "dft": "Plane-wave PAW DFT in our DFT code, with a cutoff of 570 eV (around which the plane waves fade out), the Γ point alone, Gaussian smearing of 0.02 eV and a dipole correction. Each gas is one molecule in a box, at the same cutoff. Structures were converged on r²SCAN+rVV10's own forces, to 0.03 eV/Å unless a doubt says otherwise, by our optimiser, in which a learned potential only chooses the next point. Each energy is then a single point with a search for lower electronic states, magnetic ones included. The values in HSE06-D3(BJ), rev-vdW-DF2, RPBE and ωB97M-V are such single points on r²SCAN+rVV10's structures, and not those methods' own minima or saddles. RPBE has no dispersion term, so can put a state that dispersion binds, as it does a large adsorbed molecule, far too high.", "search": "Each changed surface was searched with the potential PET-MAD-S 1.6, learned from r²SCAN without spin, with D3(BJ) added, in 432 to 480 relaxations from random starts, short hot dynamics, ligands placed anew and hops of anions. Only forms in which every ligand is whole and bonded to the reacting atom, and no other metal atom has moved by over 1.6 Å, were counted. Those counts include a deeper search, from new starts and with more moves of anions, for the surface with 2 hfac on its Hf atom and 2 F fewer, the surface with 3 hfac on its Hf atom and 3 F fewer and the surface without its Hf atom and 4 F. The vacancy was also searched without the limit on moves, which gained 0.1 eV at most. Molecules' shapes and spins were searched with the learned potential OrbMol-v2. DFT relaxed the lowest one or few of each, and its own lowest is given. A lower form may exist.", "crystal": "The bulk crystal is HfF₄ in the space group C2/c, relaxed in r²SCAN+rVV10, with a 3×3×4 mesh of k-points."}, "known_errors": ["This sort missed our check against the temperatures at which chlorosilanes and TiCl₄ begin to etch fluoride powders, which tests only an order. Over 17 cases, the energy of an atom's whole removal from one flat face in r²SCAN+rVV10 put 28 of 38 like pairs (74%) in the measured order, where the mark was 75% and chance gives 50%. Those cases rest on seven slabs, and no other ligand or sort of surface was tested.", "A search with twice the effort and another seed led DFT to a form of one of the changed surfaces over 0.1 eV lower in 11 of 46 repeated cases (by up to 1.33 eV). Those repeats were made without any deeper search. On halides, slabs with 1.5 to 2.1 times the atoms changed 12 cases' energies by 0.076 eV on average (2.1% of their mean size), and by at most 0.22. VASP, on the same structures and where it found the same total moments, changed 26 cases' energies by 0.035 eV on average (1.3% of their mean size), and by at most 0.18. A finer k-mesh changed 24 cases' energies by 0.007 eV on average (0.2% of their mean size), and by at most 0.08.", "With two or more ligands on the atom, one search alone can miss a far lower form. ", "Molecules and crystals passed our check of the changes between like cases, against measured or tabulated enthalpies, which include the vibrations that these energies lack. r²SCAN+rVV10's mean errors, with their shares of the enthalpies' mean size, were 0.17 eV (5%) for 19 sublimations of halides, 0.10 eV (9%) for 13 gaseous dimers and adducts, 0.31 eV (33%) for 9 gas reactions that each exchange two to four F for Cl (half of it from InF₃ alone) and 0.33 eV (35%) for 4 reactions that form gaseous acetylacetonates. In the first two groups its values mostly lie above the enthalpies. On r²SCAN+rVV10's structures the four shares were 4, 8, 50 and 52% in HSE06-D3(BJ); 11, 10, 39 and 46% in rev-vdW-DF2; 43, 42, 41 and 53% in RPBE; 4, 5, 35 and 24% in ωB97M-V.", "Energies are electronic ones, extrapolated to no smearing, with no zero-point, thermal or entropy terms and no spin–orbit coupling. They hold for this slab and coverage, and the slab's size wasn't varied for this case.", "These are differences between minima. No barrier was calculated, nor any decomposition of the ligands, and each gas is the one written molecule, though some would condense or form larger ones."], "doubts": ["Some of these results are doubtful; see the notes after them."], "values": [{"quantity": "energy to take up the last ligand from its acid", "definition": "[the surface with 2 hfac on its Hf atom and 2 F fewer] + Hhfac → [the surface with 3 hfac on its Hf atom and 3 F fewer] + HF", "eV": {"r²SCAN+rVV10": 0.34, "HSE06-D3(BJ)": 0.79, "rev-vdW-DF2": 0.83, "RPBE": 2.77, "ωB97M-V": 0.33}, "agreement": "The 4 methods with dispersion agree on the sign, and span 0.50 eV, or 147% of r²SCAN+rVV10's value. RPBE, without dispersion, has the same sign as r²SCAN+rVV10."}, {"quantity": "energy for the atom to leave with its ligands", "definition": "[the surface with 3 hfac on its Hf atom and 3 F fewer] → [the surface without its Hf atom and 4 F] + HfF(hfac)₃", "eV": {"r²SCAN+rVV10": 3.6, "HSE06-D3(BJ)": 2.52, "rev-vdW-DF2": 1.89, "RPBE": -3.15, "ωB97M-V": 3.63}, "agreement": "The 4 methods with dispersion agree on the sign, and span 1.74 eV, or 48% of r²SCAN+rVV10's value. RPBE, without dispersion, has the opposite sign to r²SCAN+rVV10."}, {"quantity": "energy for the atom to leave as its plain halide", "definition": "[the starting surface] → [the surface without its Hf atom and 4 F] + HfF₄", "eV": {"r²SCAN+rVV10": 3.65, "HSE06-D3(BJ)": 3.23, "rev-vdW-DF2": 2.69, "RPBE": 0.81, "ωB97M-V": 3.69}, "agreement": "The 4 methods with dispersion agree on the sign, and span 1.00 eV, or 27% of r²SCAN+rVV10's value. RPBE, without dispersion, has the same sign as r²SCAN+rVV10."}, {"quantity": "energy of the whole removal from this site", "definition": "[the starting surface] + 3 Hhfac → [the surface without its Hf atom and 4 F] + HfF(hfac)₃ + 3 HF", "eV": {"r²SCAN+rVV10": 3.04, "HSE06-D3(BJ)": 2.77, "rev-vdW-DF2": 2.44, "RPBE": 1.63, "ωB97M-V": 2.92}, "agreement": "The 4 methods with dispersion agree on the sign, and span 0.60 eV, or 20% of r²SCAN+rVV10's value. RPBE, without dispersion, has the same sign as r²SCAN+rVV10."}, {"quantity": "energy of the whole removal from the bulk crystal", "definition": "[one Hf atom's share of the bulk crystal] + 3 Hhfac → HfF(hfac)₃ + 3 HF", "eV": {"r²SCAN+rVV10": 2.12, "HSE06-D3(BJ)": 1.92, "rev-vdW-DF2": 1.72, "RPBE": 1.31, "ωB97M-V": 2.01}, "agreement": "The 4 methods with dispersion agree on the sign, and span 0.40 eV, or 19% of r²SCAN+rVV10's value. RPBE, without dispersion, has the same sign as r²SCAN+rVV10."}], "notes": ["In the search for the surface with 2 hfac on its Hf atom and 2 F fewer, the learned potential met a form 0.30 eV below its own lowest, in which a ligand was no longer bonded to the reacting atom, and which DFT didn't calculate. That form was passed over, so the state may be metastable.", "In the search for the surface with 3 hfac on its Hf atom and 3 F fewer, the learned potential met a form 1.35 eV below its own lowest, in which a ligand was no longer bonded to the reacting atom, and which DFT didn't calculate. That form was passed over, so the state may be metastable."], "states": {"about": "All of these are r²SCAN+rVV10's, unless a key names another method. An atom's number is its place in the cell, and a bonded neighbour is any atom within about 1.3 times the sum of the covalent radii. A slab's gap and edges are those of the whole thin slab at its k-points, surface states and underside included, so they aren't the material's own. Where a molecule has no bound empty level, its LUMO is a state of its box. The dipole is the whole cell's, and is positive where its positive end is on top. Numbers differ from state to state. Positions are those of the reacting atom, its ligands and their bonded neighbours, or of the atoms around a vacancy, with the vacuum along +z.", "each": [{"state": "the starting surface", "formula": "Hf₃₂F₁₂₈", "bonded_neighbours_Å": {"Hf30": "F148 1.87, F128 2.01, F134 2.02, F117 2.02, F139 2.04, F109 2.11"}, "bonds_that_tie_it_to_the_surface_Å": {"Hf30": [2.01, 2.02, 2.02, 2.04, 2.11]}, "bader_charges_e": {"Hf30": 2.91}, "gap_eV": {"r²SCAN+rVV10": 6.05, "HSE06-D3(BJ)": 7.61}, "band_edges_from_the_vacuum_eV": {"r²SCAN+rVV10": {"highest_filled": -10.83, "lowest_empty": -4.78}, "HSE06-D3(BJ)": {"highest_filled": -11.99, "lowest_empty": -4.38}}, "dipole_e_Å": 0.0, "positions_Å": "Hf30 4.20 6.51 17.83; F109 5.38 6.00 16.17; F117 4.10 4.52 18.15; F128 5.95 7.34 18.35; F134 3.69 8.34 17.14; F139 2.76 6.08 16.46; F148 3.32 6.80 19.46"}, {"state": "the surface with 2 hfac on its Hf atom and 2 F fewer", "formula": "Hf₃₂C₁₀H₂O₄F₁₃₈", "other_starts_relaxed_by_dft_lie_higher_by_eV": [0.23, 0.24, 0.31], "bonded_neighbours_Å": {"Hf30": "F133 2.07, F146 2.10, F127 2.12, F109 2.13, F138 2.15, O159 2.12, O171 2.15, O185 2.18"}, "bonds_that_tie_it_to_the_surface_Å": {"Hf30": [2.07, 2.1, 2.12, 2.13, 2.15]}, "ligands'_bonds_to_metal_atoms_Å": ["hfac: O159–Hf30 2.12, O171–Hf30 2.15", "hfac: O173–Hf21 2.03, O185–Hf30 2.18"], "rise_from_its_starting_place_Å": 0.14, "bader_charges_e": {"Hf30": 2.93, "O159": -1.21, "O171": -1.22, "O173": -1.26, "O185": -1.23, "sum over the ligands": -1.33}, "gap_eV": {"r²SCAN+rVV10": 2.98, "HSE06-D3(BJ)": 3.81}, "dipole_e_Å": 0.83}, {"state": "the surface with 3 hfac on its Hf atom and 3 F fewer", "formula": "Hf₃₂C₁₅H₃O₆F₁₄₃", "other_starts_relaxed_by_dft_lie_higher_by_eV": [0.37, 0.38, 0.38], "bonded_neighbours_Å": {"Hf30": "F132 2.08, F143 2.08, F140 2.11, F137 2.14, F109 2.16, O172 2.10, O158 2.15, O186 2.20"}, "bonds_that_tie_it_to_the_surface_Å": {"Hf30": [2.08, 2.08, 2.11, 2.14, 2.16]}, "ligands'_bonds_to_metal_atoms_Å": ["hfac: O158–Hf30 2.15, O170–Hf24 2.07", "hfac: O172–Hf30 2.10, O184–Hf21 2.10", "hfac: O186–Hf30 2.20, O198–Hf29 2.02"], "rise_from_its_starting_place_Å": 0.19, "bader_charges_e": {"Hf30": 2.96, "O158": -1.24, "O170": -1.24, "O172": -1.24, "O184": -1.24, "O186": -1.24, "O198": -1.25, "sum over the ligands": -2.04}, "gap_eV": {"r²SCAN+rVV10": 3.03, "HSE06-D3(BJ)": 3.87}, "band_edges_from_the_vacuum_eV": {"r²SCAN+rVV10": {"highest_filled": -7.63, "lowest_empty": -4.61}, "HSE06-D3(BJ)": {"highest_filled": -8.16, "lowest_empty": -4.29}}, "dipole_e_Å": 0.96, "positions_Å": "Hf21 7.62 8.67 17.90; Hf24 3.02 2.59 17.82; Hf29 2.59 10.18 16.99; Hf30 4.20 6.54 18.02; F109 5.41 6.01 16.32; F132 3.32 8.29 17.31; F137 2.85 6.09 16.42; F140 5.70 8.00 17.73; F143 3.94 4.47 17.94; O158 2.41 6.24 19.18; C159 1.65 6.19 20.20; C160 1.33 7.51 20.92; F161 0.14 7.52 21.51; F162 1.41 8.55 20.11; F163 2.25 7.67 21.90; C164 1.12 5.07 20.82; C165 1.48 3.78 20.47; C166 1.06 2.62 21.39; F167 -0.21 2.75 21.77; F168 1.84 2.64 22.49; F169 1.22 1.45 20.79; O170 2.21 3.50 19.49; H171 0.47 5.21 21.67; O172 5.83 5.67 19.01; C173 6.38 4.99 19.92; C174 5.43 4.16 20.81; F175 4.44 4.97 21.23; F176 4.86 3.16 20.14; F177 6.04 3.65 21.88; C178 7.71 5.08 20.28; C179 8.45 6.19 19.89; C180 9.57 6.66 20.85; F181 10.70 6.00 20.61; F182 9.77 7.97 20.73; F183 9.22 6.41 22.13; O184 8.23 6.92 18.89; H185 8.07 4.49 21.11; O186 4.38 7.79 19.83; C187 4.65 8.59 20.74; C188 5.54 8.11 21.91; F189 6.36 7.12 21.54; F190 6.27 9.09 22.42; F191 4.75 7.63 22.89; C192 4.09 9.86 20.98; C193 3.16 10.50 20.20; C194 2.27 11.55 20.88; F195 2.60 12.77 20.44; F196 2.41 11.54 22.21; F197 1.00 11.31 20.59; O198 2.92 10.28 18.97; H199 4.28 10.28 21.96"}, {"state": "Hhfac", "formula": "C₅H₂O₂F₆", "bonded_neighbours_Å": {"H1": "O14 1.01"}, "bader_charges_e": {"H1": 0.65, "O14": -1.16}}, {"state": "HF", "formula": "HF", "bonded_neighbours_Å": {"H1": "F2 0.92"}, "bader_charges_e": {"H1": 0.72, "F2": -0.72}}, {"state": "the surface without its Hf atom and 4 F", "formula": "Hf₃₁F₁₂₄", "other_starts_relaxed_by_dft_lie_higher_by_eV": [0.05, 0.13, 0.31], "bonded_neighbours_Å": {"F136": "Hf30 1.91", "F115": "Hf24 1.88", "Hf21": "F126 1.88, F138 1.89, F108 2.01, F109 2.11, F125 2.13, F112 2.14", "Hf24": "F115 1.88, F140 1.89, F141 2.03, F116 2.07, F121 2.11, F130 2.13", "Hf29": "F143 1.86, F129 2.03, F123 2.05, F128 2.06, F127 2.06, F137 2.08", "Hf22": "F52 2.02, F50 2.03, F112 2.04, F53 2.04, F45 2.08, F118 2.08, F111 2.09", "F126": "Hf21 1.88", "Hf25": "F139 1.88, F131 1.91, F122 2.13, F141 2.14, F117 2.15, F114 2.16, F108 2.20"}, "gap_eV": {"r²SCAN+rVV10": 5.8, "HSE06-D3(BJ)": 7.39}, "dipole_e_Å": -0.1, "positions_Å": "Hf21 -1.84 -3.47 17.81; Hf22 -2.16 -6.42 15.01; Hf24 2.93 2.53 17.92; Hf25 -0.41 0.39 17.89; Hf29 2.57 10.26 16.90; F115 2.97 4.06 19.01; F126 -1.27 -4.56 19.22; F136 2.88 6.15 16.21"}, {"state": "HfF(hfac)₃", "formula": "HfC₁₅H₃O₆F₁₉", "other_starts_relaxed_by_dft_lie_higher_by_eV": [0.08], "bonded_neighbours_Å": {"Hf1": "F2 1.90, O3 2.13, O29 2.13, O31 2.13, O43 2.17, O17 2.18, O15 2.18"}, "bader_charges_e": {"Hf1": 2.8, "F2": -0.69, "O3": -1.21, "O15": -1.22, "O17": -1.22, "O29": -1.21, "O31": -1.21, "O43": -1.22}, "homo_lumo_gap_eV": {"r²SCAN+rVV10": 3.24, "HSE06-D3(BJ)": 4.09}, "positions_Å": "Hf1 9.85 10.78 11.49; F2 8.21 10.35 12.36; O3 10.42 8.97 12.46; C4 11.38 8.16 12.30; C5 11.59 7.21 13.49; F6 10.48 6.50 13.71; F7 11.87 7.93 14.58; F8 12.60 6.36 13.28; C9 12.20 8.06 11.18; C10 11.95 8.88 10.08; C11 12.79 8.73 8.81; F12 12.00 8.43 7.77; F13 13.72 7.78 8.92; F14 13.40 9.89 8.54; O15 11.07 9.77 10.00; H16 12.98 7.32 11.14; O17 10.47 12.43 10.23; C18 10.36 12.64 8.99; C19 11.25 13.78 8.49; F20 10.93 14.92 9.12; F21 11.13 13.99 7.17; F22 12.53 13.51 8.76; C23 9.53 11.96 8.11; C24 8.68 10.98 8.59; C25 7.71 10.27 7.63; F26 7.83 10.71 6.38; F27 6.45 10.45 8.03; F28 7.97 8.95 7.64; O29 8.59 10.58 9.79; H30 9.52 12.22 7.06; O31 9.61 12.52 12.70; C32 10.40 13.42 13.09; C33 9.69 14.68 13.62; F34 10.56 15.62 14.01; F35 8.92 14.36 14.66; F36 8.92 15.20 12.65; C37 11.79 13.36 13.08; C38 12.42 12.19 12.67; C39 13.95 12.07 12.74; F40 14.29 11.07 13.55; F41 14.53 13.19 13.18; F42 14.43 11.80 11.52; O43 11.86 11.15 12.23; H44 12.37 14.19 13.45"}, {"state": "HfF₄", "formula": "HfF₄", "bonded_neighbours_Å": {"Hf1": "F5 1.89, F2 1.89, F4 1.89, F3 1.89"}, "bader_charges_e": {"Hf1": 2.78, "F5": -0.69}}]}, "notes_on_the_results": {"doubts": ["In the surface with 2 hfac on its Hf atom and 2 F fewer the ligands come within 3.0 Å of their periodic images, so its energy is that of a crowded layer.", "In the surface with 3 hfac on its Hf atom and 3 F fewer the ligands come within 2.6 Å of their periodic images, so its energy is that of a crowded layer."]}, "run_times": ["r²SCAN+rVV10 relaxation in our DFT code, with the learned potential PET-MAD choosing the steps, 17 runs (155 to 199 atoms): 59 to 275 s each on 16 vCPUs (AMD EPYC).", "r²SCAN+rVV10 single point in our DFT code, with a search for lower electronic states, 17 runs (155 to 199 atoms): 144 to 1,069 s each on 16 vCPUs (AMD EPYC, Intel Xeon Platinum 8488C).", "search for low forms with the learned potential PET-MAD and D3(BJ), 6 runs (155 to 199 atoms): 1,800 to 5,680 s each on 16 vCPUs (AMD EPYC, Intel Xeon).", "search for low forms with the learned potential PET-MAD and D3(BJ), 4 runs (155 to 186 atoms): 2,916 to 4,530 s each on 32 vCPUs (AMD EPYC).", "rev-vdW-DF2 single point in our DFT code, with a search for lower electronic states, 5 runs (155 to 199 atoms): 68 to 399 s each on 16 vCPUs (AMD EPYC, Intel Xeon).", "RPBE single point in our DFT code, with a search for lower electronic states, 5 runs (155 to 199 atoms): 55 to 1,104 s each on 16 vCPUs (AMD EPYC, Intel Xeon).", "HSE06-D3(BJ) single point in our DFT code, with a search for lower electronic states, 3 runs (155 to 199 atoms): 26 to 30 s each on one H200.", "ωB97M-V single point in our DFT code, with a search for lower electronic states, 3 runs (155 to 199 atoms): 72 to 86 s each on one H200.", "HSE06-D3(BJ) single point in our DFT code, with a search for lower electronic states (186 atoms): 1,960 s on 16 vCPUs (Intel Xeon Platinum 8488C).", "a run of our DFT code that needed more memory (186 atoms): 3,936 s on 16 vCPUs (Intel Xeon).", "ωB97M-V single point in our DFT code, with a search for lower electronic states (186 atoms): 4,431 s on 32 vCPUs (Intel Xeon).", "search for a molecule's low forms with the learned potential OrbMol-v2, 4 runs (2 to 44 atoms): 16 to 222 s each on 8 vCPUs (AMD EPYC, Intel Xeon).", "r²SCAN+rVV10 relaxation of a molecule in our DFT code, with the learned potential OrbMol-v2 choosing the steps, 5 runs (2 to 44 atoms): 12 to 130 s each on 16 vCPUs (AMD EPYC).", "r²SCAN+rVV10 single point of a molecule in our DFT code, with a search for lower electronic states, 3 runs (15 to 44 atoms): 29 to 102 s each on 16 vCPUs (AMD EPYC).", "rev-vdW-DF2 single point of a molecule in our DFT code, with a search for lower electronic states, 2 runs (15 to 44 atoms): 20 to 55 s each on 16 vCPUs (AMD EPYC).", "RPBE single point of a molecule in our DFT code, with a search for lower electronic states, 2 runs (15 to 44 atoms): 13 to 36 s each on 16 vCPUs (AMD EPYC).", "HSE06-D3(BJ) single point of a molecule in our DFT code, with a search for lower electronic states, 3 runs (5 to 44 atoms): 11 to 19 s each on one H200.", "ωB97M-V single point of a molecule in our DFT code, with a search for lower electronic states, 2 runs (15 to 44 atoms): 22 to 44 s each on one H200.", "r²SCAN+rVV10 single point of a molecule in our DFT code, with a search for lower electronic states, 2 runs (2 to 5 atoms): 32 to 57 s each on 8 vCPUs (AMD EPYC).", "rev-vdW-DF2 single point of a molecule in our DFT code, with a search for lower electronic states, 2 runs (2 to 5 atoms): 18 to 22 s each on 8 vCPUs (AMD EPYC).", "RPBE single point of a molecule in our DFT code, with a search for lower electronic states, 2 runs (2 to 5 atoms): 9 to 11 s each on 8 vCPUs (AMD EPYC).", "HSE06-D3(BJ) single point of a molecule in our DFT code, with a search for lower electronic states (2 atoms): 19 s on 8 vCPUs (AMD EPYC).", "ωB97M-V single point of a molecule in our DFT code, with a search for lower electronic states (2 atoms): 66 s on 8 vCPUs (AMD EPYC).", "HSE06-D3(BJ) single point in our DFT code, with a search for lower electronic states (155 atoms): 26 s on one H100.", "ωB97M-V single point in our DFT code, with a search for lower electronic states (155 atoms): 77 s on one H100.", "ωB97M-V single point of a molecule in our DFT code, with a search for lower electronic states (5 atoms): 17 s on one H100.", "r²SCAN+rVV10 single point of the bulk crystal in our DFT code, with a search for lower electronic states (30 atoms): 32 s on 16 vCPUs (AMD EPYC).", "rev-vdW-DF2 single point of the bulk crystal in our DFT code, with a search for lower electronic states (30 atoms): 13 s on 16 vCPUs (AMD EPYC).", "RPBE single point of the bulk crystal in our DFT code, with a search for lower electronic states (30 atoms): 12 s on 16 vCPUs (AMD EPYC).", "HSE06-D3(BJ) single point of the bulk crystal in our DFT code, with a search for lower electronic states (30 atoms): 26 s on one H200.", "ωB97M-V single point of the bulk crystal in our DFT code, with a search for lower electronic states (30 atoms): 43 s on one H200."]}